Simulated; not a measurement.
{"formula": "Ti3AlC2", "space_group": "P6_3/mmc", "property": "a first look at the mean thermal expansion and, from orthorhombic up, each axis's", "method": {"name": "quasi-harmonic phonons in a learned potential, starting from the crystal as relaxed in r²SCAN", "program": "the learned potential PET-MAD", "settings": {"potential": "PET-MAD"}, "run_in": "PET-MAD", "by_quantity": ["bulk modulus: PET-MAD, Reuss's bound at 300 K, on a structure that the potential relaxed and DFT didn't", "Grüneisen parameter: PET-MAD, quasi-harmonic to first order, on a structure that the potential relaxed and DFT didn't, at 300 K", "heat capacity: PET-MAD, quasi-harmonic to first order, at constant pressure, on a structure that the potential relaxed and DFT didn't, at 300 K", "linear thermal expansion: PET-MAD, quasi-harmonic to first order, on a structure that the potential relaxed and DFT didn't, at 300 K; a mean over directions", "mean linear thermal expansion: PET-MAD, quasi-harmonic to first order, on a structure that the potential relaxed and DFT didn't; a mean over directions"], "in_general": "The potential, not DFT, relaxes the crystal, whose phonons are calculated with it pulled and pushed. Grüneisen's relation gives the expansion, at the volume of 0 K. A potential's phonons can change erratically with strain. Which axis expands most is often wrong. The potential gives the forces and stresses. Our own scripts relax the crystal and take its compliance and force constants by finite differences, phonopy interpolates those, and the scripts sum over the modes.", "caveats": ["This first-order formula was chosen here over the full quasi-harmonic one because it matched measured expansions better, and this crystal may have been among those compared."]}, "notes": ["Thermal expansion, quasi-harmonic to first order, in the learned potential PET-MAD, which learned r²SCAN. The potential itself relaxed the crystal, to 12.76 Å³ per atom, and every value here is for that structure, which DFT didn't relax. The phonons are on a dense mesh, with the crystal pulled and pushed a little. The axes are those of its cell in P6_3/mmc, with a = 3.08 and c = 18.60 Å. The values along them are very unsure: the length of our pulls alone can part two equivalent directions by 10 × 10⁻⁶/K, as it did when hcp Zr was treated as orthorhombic. It leaves out electrons, spins, defects, melting and other changes of phase, and any anharmonicity beyond the modes' shift with strain."], "structure": {"cell": {"a": 3.069, "c": 18.631}, "sites": [["Ti", "2a", 0, 0, 0], ["Ti", "4f", "1/3", "2/3", 0.1271], ["Al", "2b", 0, 0, 0.25], ["C", "4f", "1/3", "2/3", 0.5694]], "relaxed_in": "r²SCAN", "starting_structure": "a calculated one from the Materials Project"}, "values": {"mean_linear_thermal_expansion_at_300_K_by_a_learned_potential_in_10⁻⁶/K": 5.9, "mean_linear_thermal_expansion_from_300_to_1000_K_by_a_learned_potential_in_10⁻⁶/K": 6.8, "mean_Grüneisen_parameter_at_300_K_by_a_learned_potential": 1.12, "thermal_pressure_coefficient_at_300_K_by_a_learned_potential_in_MPa/K": 2.77, "Reuss_bulk_modulus_at_300_K_by_a_learned_potential_in_GPa": "156.2 (and 159.5 at 0 K without vibrations)", "heat_capacity_at_constant_pressure_at_300_K_by_a_learned_potential_in_J/(K·mol_of_atoms)": 19.2, "thermal_expansion_along_a_at_300_K_by_a_learned_potential_in_10⁻⁶/K": 3.3, "thermal_expansion_along_b_at_300_K_by_a_learned_potential_in_10⁻⁶/K": 3.3, "thermal_expansion_along_c_at_300_K_by_a_learned_potential_in_10⁻⁶/K": 11.0}, "notes_on_the_results": {"notes": ["At 300 K the mean linear coefficient is 5.9 × 10⁻⁶/K: 3.3 across c and 11.0 along c. The mean coefficient is 2.3 at 100 K, 4.7 at 200 K, 6.4 at 400 K, 6.7 at 500 K, 7.0 at 700 K, 7.2 at 1000 K and 7.2 at 1300 K, and averages 6.8 from 300 to 1000 K. The modes and the stiffness are kept as at 0 K, so a real crystal's coefficient usually rises further when hot.", "At 300 K the coefficient is the mean Grüneisen parameter, 1.12, times the heat capacity, 2.47 J/(K cm³), over three times the bulk modulus, 157.4 GPa by Reuss's bound, all at the volume that zero-point motion gives at 0 K. The first two multiply to the thermal pressure coefficient, by which the pressure rises at fixed volume: 2.77 MPa/K.", "The lowest third of the modes, at 199 cm⁻¹ on average and with 63% of their kinetic energy on Ti, have a Grüneisen parameter of 1.33, and add 2.8 × 10⁻⁶/K to the mean coefficient. For the middle third (301 cm⁻¹, 81% on Ti) those are 1.10 and 2.1, and for the highest (597 cm⁻¹, 94% on C) 0.80 and 1.0.", "If the cell were held, the thermal pressure would grow by 2.19 across c and 3.84 along c, in MPa/K. The compliances that turn that into strain, at the volume of 0 K, are S₁₁ + S₁₂ = 2.82, S₁₃ = −0.76 and S₃₃ = 3.74 per TPa.", "Zero-point motion changes the static crystal's volume by +0.53%, and warming to 300 K by a further +0.29%. That takes the bulk modulus from the static crystal's 159.5 GPa to 156.2. The heat capacity at 300 K is 19.1 J/(K·mol of atoms) at constant volume, and 19.2 at constant pressure."], "on_the_method": {"caveats": ["The phonons are on a dense mesh, with the crystal pulled and pushed a little. The axes are those of its cell in P6_3/mmc, with a = 3.08 and c = 18.60 Å. The values along them are very unsure: the length of our pulls alone can part two equivalent directions by 10 × 10⁻⁶/K, as it did when hcp Zr was treated as orthorhombic. It leaves out electrons, spins, defects, melting and other changes of phase, and any anharmonicity beyond the modes' shift with strain."]}}, "run_times": {"this_calculation": ["The learned potential PET-MAD, relaxation (12 atoms): 13 s on 4 vCPUs (Intel Xeon).", "The learned potential PET-MAD, relaxation, and quasi-harmonic phonons in supercells (12-atom unit cell): 3.5 min on 4 vCPUs (Intel Xeon).", "Together these used 15 vCPU-minutes."]}}